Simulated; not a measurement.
{"series": "Binding of HO₂⁻, to give Ga(III) with n × peroxide, at a net charge of +3 − n", "what_changes": "the number of ligands, n", "about": "These values are gathered from the members' own records, and the series may have further members that aren't given here. A pair of members is compared in the methods that have both. The methods disagree on it if two put it in opposite orders, each by more than any stated margin, and it's otherwise too close to tell if one is within that margin. Signs are counted likewise. A percentage is null where the mean size is within the margin. Agreement between methods doesn't show that they're right.", "quantities": [{"quantity": "log₁₀ K of binding, with 12 outer waters", "methods_and_checks": ["Single points in def2-TZVPD and SMD water, with any CCSD(T) in a local approximation (DLPNO) and near its basis limit, on B3LYP-D4's structures and vibrations of the lowest forms that a learned potential proposed, at 25 °C. Any CCSD(T) has ωB97M-V's outer waters. All methods share their arrangements, which scatter by about 6 kJ/mol a solute, so small differences between members may be chance. Against 553 binding constants that were measured, or follow from measured constants, ωB97M-V's values with 12 outer waters were 2.5 powers of ten off on average (50% of their mean size), with a mean error of +1.8. The other methods' average misses were: PBE0-D3(BJ) 3.3, r²SCAN-D4 2.9, CCSD(T) 2.5 (on 131). Between like-charged cases that differ only in the ion or the ligand, the 2741 changes were off by 67% of their measured mean size, and 92% of the 1754 of a power of ten or more had the right sign. Within one oxidation state, the 2708 changes were off by 67% of their measured mean size, and 92% of the 1736 of a power of ten or more had the right sign. The check of ωB97M-V, whose marks were 2 powers of ten, 50% and 85%, was missed."], "members": [{"member": "n = 1", "note": "[Ga(H₂O)₆]³⁺ + HO₂⁻ ⇌ [Ga(HO₂)(H₂O)₅]²⁺ + H₂O.", "ωB97M-V": 8.3, "PBE0-D3(BJ)": 8.3, "r²SCAN-D4": 7.8, "CCSD(T)": 10.2}, {"member": "n = 2", "note": "[Ga(HO₂)(H₂O)₅]²⁺ + HO₂⁻ ⇌ [Ga(HO₂)₂(H₂O)₄]⁺ + H₂O.", "ωB97M-V": 6.0, "PBE0-D3(BJ)": 5.3, "r²SCAN-D4": 4.0, "CCSD(T)": 7.3}, {"member": "n = 3", "note": "[Ga(HO₂)₂(H₂O)₄]⁺ + HO₂⁻ ⇌ [Ga(HO₂)₃(H₂O)₂] + 2 H₂O.", "ωB97M-V": 1.3, "PBE0-D3(BJ)": 2.2, "r²SCAN-D4": 0.8, "CCSD(T)": 4.3}], "agreement": {"margin": 0.5, "all methods": {"on_each_member's_sign": {"agree": 3, "disagree": 0}, "on_each_pair's_order": {"agree": 3, "disagree": 0}}, "PBE0-D3(BJ) against ωB97M-V": {"on_each_member's_sign": {"agree": 3, "disagree": 0}, "on_each_pair's_order": {"agree": 3, "disagree": 0}, "mean_difference": 0.0667, "mean_absolute_difference_as_percent_of_the_mean_size": 10.3, "mean_absolute_difference_in_changes_between_members_as_percent_of_their_mean_size": 22.9}, "r²SCAN-D4 against ωB97M-V": {"on_each_member's_sign": {"agree": 3, "disagree": 0}, "on_each_pair's_order": {"agree": 3, "disagree": 0}, "mean_difference": -1.0, "mean_absolute_difference_as_percent_of_the_mean_size": 19.2, "mean_absolute_difference_in_changes_between_members_as_percent_of_their_mean_size": 21.4}, "CCSD(T) against ωB97M-V": {"on_each_member's_sign": {"agree": 3, "disagree": 0}, "on_each_pair's_order": {"agree": 3, "disagree": 0}, "mean_difference": 2.07, "mean_absolute_difference_as_percent_of_the_mean_size": 39.7, "mean_absolute_difference_in_changes_between_members_as_percent_of_their_mean_size": 24.3}}}, {"quantity": "log₁₀ K of binding, with no outer waters", "methods_and_checks": ["Single points in def2-TZVPD and SMD water, with any CCSD(T) in a local approximation (DLPNO) and near its basis limit, on B3LYP-D4's structures and vibrations of the lowest forms that a learned potential proposed, at 25 °C. Each species' form was chosen by ωB97M-V, allowing for outer waters, and so needn't be its lowest without them, or in another method. Against 553 binding constants that were measured, or follow from measured constants, ωB97M-V's values with no outer waters were 9.3 powers of ten off on average (185% of their mean size), with a mean error of +9.3. The other methods' average misses were: PBE0-D3(BJ) 10.0, r²SCAN-D4 10.1, LC-ωPBE-D3(BJ) 10.4, CCSD(T) 9.1 (on 188). Between like-charged cases that differ only in the ion or the ligand, the 2741 changes were off by 121% of their measured mean size, and 93% of the 1754 of a power of ten or more had the right sign. Within one oxidation state, the 2708 changes were off by 120% of their measured mean size, and 93% of the 1736 of a power of ten or more had the right sign. The check of ωB97M-V, whose marks were 2 powers of ten, 50% and 85%, was missed."], "members": [{"member": "n = 1", "note": "[Ga(H₂O)₆]³⁺ + HO₂⁻ ⇌ [Ga(HO₂)(H₂O)₅]²⁺ + H₂O.", "ωB97M-V": 20.5, "PBE0-D3(BJ)": 21.0, "r²SCAN-D4": 21.7, "LC-ωPBE-D3(BJ)": 20.3, "CCSD(T)": 22.4}, {"member": "n = 2", "note": "[Ga(HO₂)(H₂O)₅]²⁺ + HO₂⁻ ⇌ [Ga(HO₂)₂(H₂O)₄]⁺ + H₂O.", "ωB97M-V": 16.9, "PBE0-D3(BJ)": 17.3, "r²SCAN-D4": 18.0, "LC-ωPBE-D3(BJ)": 16.7, "CCSD(T)": 18.2}, {"member": "n = 3", "note": "[Ga(HO₂)₂(H₂O)₄]⁺ + HO₂⁻ ⇌ [Ga(HO₂)₃(H₂O)₂] + 2 H₂O.", "ωB97M-V": 15.8, "PBE0-D3(BJ)": 17.0, "r²SCAN-D4": 16.4, "LC-ωPBE-D3(BJ)": 16.7, "CCSD(T)": 18.8}], "agreement": {"margin": 0.5, "all methods": {"on_each_member's_sign": {"agree": 3, "disagree": 0}, "on_each_pair's_order": {"agree": 2, "disagree": 1}}, "PBE0-D3(BJ) against ωB97M-V": {"on_each_member's_sign": {"agree": 3, "disagree": 0}, "on_each_pair's_order": {"agree": 2, "disagree": 0, "too_close_to_tell": 1}, "mean_difference": 0.7, "mean_absolute_difference_as_percent_of_the_mean_size": 3.9, "mean_absolute_difference_in_changes_between_members_as_percent_of_their_mean_size": 17.0}, "r²SCAN-D4 against ωB97M-V": {"on_each_member's_sign": {"agree": 3, "disagree": 0}, "on_each_pair's_order": {"agree": 3, "disagree": 0}, "mean_difference": 0.967, "mean_absolute_difference_as_percent_of_the_mean_size": 5.5, "mean_absolute_difference_in_changes_between_members_as_percent_of_their_mean_size": 12.8}, "LC-ωPBE-D3(BJ) against ωB97M-V": {"on_each_member's_sign": {"agree": 3, "disagree": 0}, "on_each_pair's_order": {"agree": 2, "disagree": 0, "too_close_to_tell": 1}, "mean_difference": 0.167, "mean_absolute_difference_as_percent_of_the_mean_size": 2.4, "mean_absolute_difference_in_changes_between_members_as_percent_of_their_mean_size": 23.4}, "CCSD(T) against ωB97M-V": {"on_each_member's_sign": {"agree": 3, "disagree": 0}, "on_each_pair's_order": {"agree": 2, "disagree": 1}, "mean_difference": 2.07, "mean_absolute_difference_as_percent_of_the_mean_size": 11.7, "mean_absolute_difference_in_changes_between_members_as_percent_of_their_mean_size": 36.2}}}, {"quantity": "the product's shortest bond from the centre to that ligand, in Å", "methods_and_checks": ["B3LYP-D4 in C-PCM water, with no outer waters. Each species' form was chosen by ωB97M-V, allowing for outer waters, and so needn't be its lowest without them, or in another method."], "members": [{"member": "n = 1", "note": "In [Ga(HO₂)(H₂O)₅]²⁺.", "B3LYP-D4": 1.905}, {"member": "n = 2", "note": "In [Ga(HO₂)₂(H₂O)₄]⁺.", "B3LYP-D4": 1.915}, {"member": "n = 3", "note": "In [Ga(HO₂)₃(H₂O)₂].", "B3LYP-D4": 1.897}]}]}